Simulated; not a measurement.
{"formula": "BaMg2P2", "space_group": "P-3m1", "property": "point defect", "of": {"defect": "interstitial Ba"}, "method": {"name": "r²SCAN+rVV10 supercell at one k-point, searched from several starting structures in PBEsol, corrected for its size, and set against HSE06's band edges", "program": "VASP 6.6.1, with our DFT code for the band edges and the permittivity, and pydefect 0.10.1 for the correction", "known_error": "This sort of defect wasn't checked systematically, but donors' levels deeper than 0.1 eV were 0.4 eV from measured ones on average, and anion vacancies' 0.6 eV; formation energies were 0.5 eV off for Schottky and Frenkel pairs, nearly all in halides, and a like calculation of neutral oxygen vacancies was 0.8 eV off."}, "notes": ["Charges from +2 to 0 were calculated, in a supercell of 50 atoms whose images lie 10.7 Å apart. There, at one mean-value k-point, away from Γ, VASP relaxed six defect structures with PBEsol, and then, with r²SCAN+rVV10, the best at each charge that the defect held. A relaxation stops, often at its first step in the second functional, once it is predicted to gain under 4 meV more in the first or 8 meV in the second, and that gain is counted. One that runs out of steps may have up to 50 meV left. The size correction (after Kumagai and Oba) uses a static permittivity of 13.3 to 15.6 by axis.", "Only its likeliest places were calculated, so a lower one may have been missed. Only the nearest neighbours are listed, so longer bonds may be left out.", "The remaining notes are on the crystal's structure and ground state.", "The gap in r²SCAN+rVV10 is typically 20 to 30% too narrow, by our tests."], "caution": "Some of these results are doubtful; see the notes after them.", "structure": {"cell": {"a": 4.354, "c": 7.581}, "sites": [["Ba", "1a", 0, 0, 0], ["Mg", "2d", "1/3", "2/3", 0.3772], ["P", "2d", "1/3", "2/3", 0.7231]], "relaxed_in": "r²SCAN+rVV10", "starting_structure": "a calculated one from the Materials Project"}, "values": {"host_band_gap_eV": 1.79, "stable_charges": [2, 1, 0], "further_charges_may_be_stable": true, "transition_levels": [{"charges": "+2/+1", "above_valence_band_eV": 1.68, "below_conduction_band_eV": 0.11, "kind": "shallow donor"}, {"charges": "+1/0", "above_valence_band_eV": 1.76, "below_conduction_band_eV": 0.03, "kind": "shallow donor"}], "formation_energy_with_fermi_level_at_valence_band_top_eV": {"+2": 0.27, "+1": 1.95, "0": 3.7}, "formation_energy_with_fermi_level_in_mid_gap_eV": 2.05, "growth_for_these_energies": {"favours_the_defect": "most", "chemical_potentials_from_elements_at_0_K_eV": {"Ba": -0.43}, "in_equilibrium_with": ["solid Ba₂MgP₂ from our own calculations", "solid Ba₂Mg₁₇ from the Materials Project"]}, "opposite_growth": {"chemical_potentials_from_elements_at_0_K_eV": {"Ba": -2.83}, "in_equilibrium_with": ["solid Mg₃P₂ from the Materials Project", "solid MgP₄ from the Materials Project"], "adds_to_formation_energy_eV": 2.4}}, "ground_state": {"method": "r²SCAN+rVV10", "program": "our DFT code", "energy_above_hull_meV_per_atom": 0, "magnetic_order": "none"}, "notes_on_the_results": {"notes": ["Aligned by the mean electrostatic potential, HSE06's valence-band top lies 0.28 eV below r²SCAN+rVV10's, and its conduction-band bottom 0.11 eV above r²SCAN+rVV10's, whose gap is 1.40 eV with the supercell's settings. Unless it is said below, a deep level stays put while those edges move, so its depth changes by that edge's shift.", "The level (+2/+1) is shallow: no deeper state of its electron was found by a search that began in PBEsol, and a hydrogen-like model with a calculated band mass of 0.41 free-electron masses binds it by roughly 0.11 eV. The level (+1/0) is shallow: no deeper state of its electron was found by a search that began in PBEsol, and a hydrogen-like model with a calculated band mass of 0.41 free-electron masses binds it by roughly 0.028 eV.", "At a charge of +2, it has 6 Mg at 2.99 Å, 6 P at 3.07 Å and 2 Ba at 3.84 to 3.86 Å.", "From its element at 0 K, whatever else that would form, it costs 0.43 eV less.", "No run was made at a negative charge, since the search stops where PBEsol shows no level of the defect's own for more electrons, so such a state isn't ruled out."]}, "run_times": {"this_property": ["Our DFT code, r²SCAN single point, 2 runs (5 atoms): 5 s (81 k-points) and 7 s (375 k-points) on 4 vCPUs (AMD EPYC).", "Our DFT code, r²SCAN single point with band energies, 4 runs (5 atoms): from 4 s (81 k-points, bands at 12 k-points) to 7 s (81 k-points, bands at 68 k-points) on 4 vCPUs (AMD EPYC), summing to 23 s.", "Our DFT code, HSE06 single point (5 atoms, 144 k-points): 18 s on 16 vCPUs (AMD EPYC).", "Our DFT code, r²SCAN DFPT Γ-point phonons, permittivity and Born charges with their ground state (5 atoms, 144 k-points, further k-points of its own for the field's response): 20 s on 16 vCPUs (AMD EPYC).", "pydefect, finite-size charge corrections, 5 runs: 2 to 3 s each on 4 vCPUs (AMD EPYC), summing to 12 s.", "Its runs, timed or not, include those on the perfect crystal, and any on an element, but not those behind its hull of competing phases."]}}